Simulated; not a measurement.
{"formula": "LiSrMgAu2", "space_group": "I-4m2", "property": "electric field gradients and quadrupole couplings", "method": {"name": "r²SCAN", "program": "dft", "known_error": "These runs use's own PAW data, which differ from the ground state's."}, "notes": ["The gradients are for atoms at rest. Vzz is the tensor's principal value of largest size. A coupling is the size of eQVzz/h, for the isotope's tabulated quadrupole moment Q (Stone, IAEA, INDC(NDS)-0833, 2021).", "Spin–orbit coupling is left out, which can move the gradients at and beside Au. In our tests it moved some heavy elements' by next to nothing, and Bi's in Bi₂Se₃ by over half."], "caution": "Some of these results are doubtful; see the notes after them.", "structure": {"cell": {"a": 4.227, "c": 12.683}, "sites": [["Li", "2a", 0, 0, 0], ["Sr", "2c", 0, 0.5, 0.25], ["Mg", "2b", 0, 0, 0.5], ["Au", "4f", 0, 0.5, 0.6379]], "relaxed_in": "r²SCAN", "starting_structure": "a calculated one from the Open Quantum Materials Database"}, "values": {"sites": {"Li": {"Vzz_1e21_V_per_m2": 0.01}, "Sr": {"Vzz_1e21_V_per_m2": 3.18, "asymmetry": 0.0, "isotope": "87Sr", "quadrupole_coupling_size_MHz": 23.5, "highest_NQR_line_MHz": 3.91}, "Mg": {"Vzz_1e21_V_per_m2": -0.19, "asymmetry": 0.0, "isotope": "25Mg", "quadrupole_coupling_size_MHz": 0.9, "highest_NQR_line_MHz": 0.27}, "Au": {"Vzz_1e21_V_per_m2": -23.4, "asymmetry": 0.49, "Vzz_axis": "along c (towards a neighbouring Au)", "isotope": "197Au", "quadrupole_coupling_size_MHz": 309, "highest_NQR_line_MHz": 160}}}, "ground_state": {"method": "r²SCAN", "program": "dft", "energy_above_hull_meV_per_atom": 0, "magnetic_order": "none"}, "notes_on_the_results": {"notes": ["By Löwdin's projections in the DFT code, Au's d orbitals hold 9.78 electrons, and dxy + dx²−y² − (dxz + dyz)/2 − dz² is +0.01, with z along the axis of Vzz. These counts move charge from anions to cations, so they compare only between sites with like neighbours, and to about 0.03 electron. A positive imbalance makes Vzz more positive, but uneven p orbitals, which aren't counted, often outweigh it.", "The gradient at Au is less sure than the known error says. Those of linear gold(I) were 11 to 38% too small, and those of square-planar gold(III) up to 1.9 mm/s off, most of all where the measured one is near zero.", "At Li, Sr and Mg, a coarser mesh of k-points may change the gradient by up to a quarter, or by 0.04 × 10²¹ V/m² where it is small.", "At Li the asymmetry comes out as 0.00, and 7Li's coupling and highest NQR line as 0.0059 and 0.0029 MHz. Only Vzz is given as a value, and it shows only that the gradient is near zero, since in a metal so small a one may be mostly the k-mesh's noise."]}, "run_times": {"this_property": ["r²SCAN single point with electric field gradients (5 atoms, 4,000 k-points): 63 s on 4 vCPUs (Intel Xeon).", "r²SCAN single point with electric field gradients on a coarser k-mesh as a check (5 atoms, 1,728 k-points): 17 s on 4 vCPUs (Intel Xeon).", "r²SCAN single point (5 atoms, 800 k-points): 21 s on 4 vCPUs (Intel Xeon).", "Together these used 6.7 vCPU-minutes."]}}